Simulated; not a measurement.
{"formula": "Ni0.938Zn0.062O", "space_group": "Fm-3m", "property": "random alloy", "of": {"alloy": "Ni1-xZnxO", "x": 0.062}, "method": {"name": "r²SCAN+U (U = 2.4 eV on Ni) on a special quasirandom cell of 64 atoms, at 0 K and without the entropy of mixing; the gap is HSE06's without spin–orbit coupling, from that cell's highest filled level to its lowest empty one", "program": "The DFT code, and icet 4.0 for the arrangement", "known_error": "In our tests on 44 magnetic insulators of 3d metals, HSE06 missed the measured gap, mostly an edge of absorption, by 0.7 eV on average, and was usually too wide."}, "notes": ["The gap is that of one small arrangement, whose outermost levels may lie on a few atoms, so it can differ in a larger cell.", "In our tests two codes' mixing energies differed by up to 1.3 meV per atom, which here would be 0.04 eV in the interaction parameter.", "The cell's spins were started in the antiferromagnetic order that was found for NiO. No other start was tried, so a lower state may exist, and a real alloy's spins may be disordered. The mixing energy is taken from each end member's own lowest state, which for ZnO has no moments.", "r²SCAN+U can choose the wrong magnetic order for an end member, or give one to a crystal that really has none.", "The cell holds only 2 Zn atoms, so it is a rough stand-in for a random alloy.", "The distances are means over each shared site's 6 nearest atoms.", "The formation energy is relative to Ni's fitted energy, hcp Zn and O₂'s fitted energy.", "Our list of phases has no other structure of this formula, so none was compared."], "values": {"band_gap_eV": 4.24, "mixing_energy_meV_per_atom": 1.6, "interaction_parameter_eV_per_shared_site": 0.054, "formation_energy_eV_per_atom": -1.255, "net_spin_moment_μB_per_atom": 0.0, "mean_sizes_of_spin_moments_in_atomic_spheres_μB": {"Ni": 1.66}, "density_g_per_cm3": 6.79, "volume_Å3_per_atom": 9.18, "volume_above_vegards_law_percent": 0.0, "mean_nearest_neighbour_distances_Å": {"Ni–O": 2.09, "Zn–O": 2.11}}, "structure": {"cell": {"a": 4.188}, "sites": [[{"Ni": 0.938, "Zn": 0.062}, "4a", 0, 0, 0], ["O", "4b", 0.5, 0.5, 0.5]], "relaxed_in": "r²SCAN+U", "starting_structure": "one between the relaxed NiO and ZnO, both begun in the structure of NiO, which is a measured one from the Crystallography Open Database"}, "ground_state": {"method": "r²SCAN+U", "program": "dft", "energy_above_hull_meV_per_atom": 8}, "notes_on_the_results": {"notes": ["Among measured and predicted phases the hull is of NiO (Fm-3m) and ZnO (P6_3mc), and lies 6 meV per atom below the end members in this structure, from which the mixing energy is taken.", "The search for the arrangement kept half of the Zn atoms on the sites of each direction of spin, as a random alloy has them on average.", "The structure is the supercell's average, in NiO's symmetry, and the atoms lie up to 0.02 Å from its sites. A learned potential took the relaxation's first steps, and DFT finished it."]}, "run_times": {"this_property": ["r²SCAN+U single point, 10 runs: from 2 s (2 atoms, 8×8×8 k-mesh, light settings) to 7 s (4 atoms, 1,323 k-points, spin-polarised) on 4 vCPUs (Intel Xeon), summing to 35 s.", "r²SCAN+U single point (64 atoms, 96 k-points, spin-polarised): 11 min on 16 vCPUs (Intel Xeon).", "r²SCAN+U relaxation, 2 runs (spin-polarised, 5 steps): 7 s (4 atoms, 256 k-points) and 10 s (2 atoms, 8×8×8 k-mesh) on 4 vCPUs (Intel Xeon).", "r²SCAN+U relaxation (64 atoms, 3×3×3 k-mesh, spin-polarised, 6 steps): 7.6 min on 16 vCPUs (Intel Xeon).", "r²SCAN+U single point with band energies, 2 runs (4 atoms, 1,323 k-points, spin-polarised): 10 s (bands at 35 k-points) and 11 s (bands at 156 k-points) on 4 vCPUs (Intel Xeon).", "r²SCAN+U single point with band energies, 3 runs (64 atoms, 96 k-points, spin-polarised): from 5.0 min (bands at 7 k-points) to 23 min (bands at 48 k-points) on 16 vCPUs (Intel Xeon), summing to 34 min.", "The learned potential PET-MAD, first guess at the structure, which DFT may not use (2 atoms): 11 s on 4 vCPUs (AMD EPYC).", "r²SCAN single point, 2 runs (2 atoms): 4 s (432 k-points, spin-polarised) and 5 s (12×12×12 k-mesh) on 4 vCPUs (AMD EPYC).", "r²SCAN relaxation (2 atoms, 432 k-points, 5 steps): 5 s on 4 vCPUs (AMD EPYC).", "r²SCAN single point with band energies, 2 runs (2 atoms, 12×12×12 k-mesh): 4 s (bands at 5 k-points) and 5 s (bands at 108 k-points) on 4 vCPUs (AMD EPYC).", "The learned potential PET-OMat, relaxations of the shaken end members, with the choice of their supercell (64 atoms): 20 s on 4 vCPUs (Intel Xeon).", "icet and the learned potential PET-OMat, search for a special quasirandom structure, and its relaxation to start DFT from, 2 runs (64 atoms): 17 s each on 4 vCPUs.", "HSE06 single point with band energies (64 atoms, 8 k-points, bands at 2 k-points, spin-polarised): 7.8 min on 32 vCPUs (Intel Xeon).", "Together these used 19 vCPU-hours.", "Its runs, timed or not, include those on its pure end members."]}}